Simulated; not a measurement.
{"material": "amorphous Si₆₆C₂₆H₈ at 2.214 g/cm³", "family": "covalent amorphous films", "design": {"base": "Si", "second": "C", "second_percent": 26, "third": "H", "third_percent": 8, "fourth": null, "fourth_percent": 0, "packing": 92}, "nominal_atomic_percent": {"C": 26.0, "H": 8.0, "Si": 66.0}, "method": "One cell of this glass, which learned potentials quenched from the melt and DFT then relaxed. One cell's values scatter about the glass's. Springs hindered gas molecules from forming while it was hot, and where there is Si they also hinder any O from bonding to C or H. The density is an input. So fast a quench leaves far more dangling bonds than a real film has, and the composition may really crystallise or unmix. VASP then calculated the cells in r²SCAN+rVV10 at one k-point, without spin. A cell counts as relaxed if no force is over 0.15 eV/Å. A learned potential proposes how the ions follow a strain or a field, and directions in which it slides are pinned. That can leave one cell's modulus a fifth too high. The moduli are Voigt's averages, an upper bound. Neighbours are counted within 0.4 Å of the sum of their covalent radii but not across four-membered rings, and their means are over the atoms other than hydrogen. The mean bond length averages each kind of bond's median, and leaves out bonds to hydrogen. The formation energy is from the elements' crystals and molecules, whose runs had their own cutoff and k-meshes, with no correction. The electrons' responses are plain r²SCAN's. The spectrum is of independent electrons on a finer mesh, with the empty bands raised by HSE06's shift. The index is at 633 nm, from ε∞ in a finite field, with that spectrum's dispersion. A defect's absorption can pull a cell's index below √ε∞.", "check_against_measurements": {"summary": "Against measurements on deposited films, at their measured densities, this method's mean error, and its root-mean-square error in a change, were: Young's modulus 15% high and 31% (9 cases, and 4 with no value); index 31% high and 76% (10 cases, and 7 with no value); dielectric constant κ 4% low and 23% (13 cases, and 1 with no value). Over amorphous materials of all sorts, they were 1% high and 2% for 50 bond lengths, and 1% high and 13% for 53 coordination numbers. The index did no better than predicting no change. No formation energy or thermal conductivity was compared.", "properties": {"Young's modulus": {"bar": "missed, with an error in a change of 31%, against a bar of 22% and 143% for predicting no change", "least_change_taken_as_resolved": "37%"}, "dielectric constant κ": {"bar": "missed, with an error in a change of 23%, against a bar of 15% and 40% for predicting no change", "least_change_taken_as_resolved": "27%"}, "mean bond length": {"bar": "missed, with an error in a change of 2.7% among films, against a bar of 2% and 22% for predicting no change", "least_change_taken_as_resolved": "4%"}, "mean coordination number": {"bar": "missed, with an error in a change of 13% (15% among films), against a bar of 10% and 69% for predicting no change", "least_change_taken_as_resolved": "17%"}}, "failed": {"refractive index": "an error in a change of 76%, against a bar of 3.5% and 18% for predicting no change"}}, "atoms_in_the_cell": {"C": 27, "H": 8, "Si": 68}, "density_g_per_cm3": 2.214, "youngs_modulus_gpa": 124.428, "mean_coordination": 3.895, "mean_bond_length_angstrom": 2.118, "formation_energy_ev_per_atom": 0.228, "pressure_gpa": -4.543, "bulk_modulus_gpa": 62.426, "shear_modulus_gpa": 53.275, "hse06_gap_between_levels_at_gamma_ev": 0.398, "failures": ["It gave no response to a field. Its gap in r²SCAN is under 0.25 eV, which is too narrow for a finite field."], "structure_from_the_learned_potential": {"cubic_cell_side_angstrom": 11.892, "positions_angstrom": {"C": [[10.236, 0.862, 0.598], [9.665, 7.1, 7.97], [8.219, 8.029, 3.02], [5.23, 7.896, 1.827], [9.117, 3.474, 11.72], [5.792, 10.496, 10.99], [7.633, 11.083, 1.851], [10.1, 0.18, 3.581], [7.294, 5.619, 1.286], [0.625, 8.394, 8.688], [8.718, 10.765, 10.883], [7.531, 8.709, 9.231], [9.581, 1.185, 9.57], [2.487, 4.409, 11.071], [7.923, 8.42, 0.392], [7.308, 11.743, 8.396], [9.669, 3.973, 8.567], [10.287, 6.456, 0.967], [8.475, 6.032, 10.409], [0.001, 2.478, 10.309], [1.414, 0.97, 0.835], [11.632, 5.668, 10.136], [10.314, 8.359, 10.567], [10.53, 9.761, 1.35], [11.778, 11.063, 10.51], [11.856, 3.744, 0.977], [10.066, 10.244, 8.135]], "H": [[3.548, 4.693, 8.494], [1.461, 5.874, 5.678], [11.261, 5.035, 3.309], [0.98, 6.076, 1.946], [7.245, 7.688, 6.63], [9.551, 5.818, 3.559], [6.026, 4.996, 5.654], [3.822, 6.915, 7.266]], "Si": [[4.881, 6.816, 10.347], [4.325, 6.338, 2.62], [3.323, 7.928, 4.213], [7.077, 4.912, 4.584], [0.384, 2.466, 4.222], [8.659, 6.703, 4.329], [11.38, 7.039, 11.399], [4.109, 11.188, 2.328], [8.256, 1.495, 8.348], [3.509, 8.184, 6.545], [3.009, 5.488, 9.655], [3.33, 3.289, 0.379], [4.716, 9.917, 7.681], [2.672, 1.152, 9.142], [6.99, 7.374, 1.575], [10.666, 8.542, 8.767], [1.618, 11.542, 2.175], [0.536, 1.884, 8.545], [11.84, 3.271, 6.536], [6.893, 5.61, 9.45], [10.074, 2.915, 10.018], [1.552, 9.273, 7.287], [2.769, 10.782, 8.644], [0.123, 0.141, 4.047], [8.748, 5.311, 0.22], [0.943, 6.458, 8.834], [4.883, 1.674, 8.611], [9.906, 5.642, 9.192], [2.925, 1.053, 11.503], [9.514, 3.017, 7.02], [8.391, 10.363, 9.026], [7.403, 2.554, 11.483], [0.377, 10.054, 5.382], [6.707, 3.157, 9.275], [6.239, 0.522, 2.538], [8.842, 11.163, 4.748], [9.449, 8.156, 1.563], [9.667, 11.435, 1.887], [10.117, 9.797, 6.266], [4.247, 11.045, 0.028], [11.56, 5.373, 1.897], [8.886, 0.664, 11.177], [7.042, 0.826, 4.971], [5.722, 9.023, 9.659], [1.369, 2.729, 1.76], [10.001, 2.146, 3.518], [0.299, 5.702, 6.606], [3.904, 7.322, 0.566], [7.776, 7.342, 7.984], [5.728, 2.684, 1.312], [7.496, 9.758, 3.354], [6.088, 0.082, 9.828], [10.942, 11.823, 8.947], [1.592, 8.245, 0.083], [6.194, 4.729, 2.395], [0.538, 9.48, 1.772], [1.253, 9.678, 10.08], [10.402, 10.03, 11.344], [5.034, 9.205, 3.141], [8.491, 7.866, 10.648], [10.208, 7.238, 6.177], [5.943, 0.038, 7.098], [0.632, 4.108, 11.06], [8.261, 2.927, 5.007], [10.217, 2.688, 1.147], [7.399, 10.188, 0.174], [1.019, 8.452, 3.817], [11.882, 0.826, 11.522]]}}, "structure_relaxed_by_dft": {"cubic_cell_side_angstrom": 11.892, "positions_angstrom": {"C": [[10.211, 0.86, 0.598], [9.646, 7.097, 7.971], [8.219, 8.018, 3.015], [5.242, 7.884, 1.832], [9.118, 3.471, 11.72], [5.78, 10.508, 11.007], [7.632, 11.076, 1.858], [10.091, 0.189, 3.587], [7.287, 5.606, 1.287], [0.625, 8.376, 8.686], [8.72, 10.755, 10.885], [7.53, 8.711, 9.232], [9.597, 1.175, 9.563], [2.503, 4.369, 11.077], [7.921, 8.414, 0.387], [7.31, 11.751, 8.423], [9.659, 3.961, 8.56], [10.281, 6.452, 0.973], [8.47, 6.027, 10.408], [0.007, 2.463, 10.315], [1.393, 0.956, 0.834], [11.63, 5.648, 10.132], [10.319, 8.349, 10.567], [10.527, 9.762, 1.345], [11.783, 11.053, 10.505], [11.855, 3.741, 0.978], [10.068, 10.236, 8.127]], "H": [[3.55, 4.697, 8.47], [1.417, 5.934, 5.649], [11.257, 4.985, 3.316], [0.958, 6.106, 1.982], [7.216, 7.687, 6.633], [9.569, 5.805, 3.534], [6.072, 5.061, 5.682], [3.806, 6.916, 7.299]], "Si": [[4.878, 6.821, 10.325], [4.322, 6.308, 2.598], [3.398, 7.894, 4.244], [7.103, 4.925, 4.604], [0.373, 2.473, 4.227], [8.683, 6.692, 4.316], [11.365, 7.013, 11.389], [4.111, 11.184, 2.314], [8.283, 1.505, 8.337], [3.498, 8.186, 6.572], [3.011, 5.465, 9.646], [3.365, 3.279, 0.418], [4.709, 9.924, 7.686], [2.655, 1.15, 9.159], [7.006, 7.372, 1.583], [10.665, 8.527, 8.768], [1.624, 11.548, 2.199], [0.529, 1.897, 8.54], [11.814, 3.289, 6.545], [6.886, 5.617, 9.45], [10.087, 2.909, 10.009], [1.534, 9.28, 7.296], [2.745, 10.782, 8.641], [0.116, 0.157, 4.021], [8.736, 5.309, 0.213], [0.937, 6.448, 8.834], [4.877, 1.683, 8.656], [9.894, 5.626, 9.186], [2.912, 1.01, 11.511], [9.518, 3.007, 6.998], [8.399, 10.356, 9.031], [7.397, 2.584, 11.46], [0.366, 10.105, 5.428], [6.746, 3.168, 9.237], [6.252, 0.529, 2.544], [8.835, 11.164, 4.754], [9.443, 8.155, 1.552], [9.664, 11.434, 1.886], [10.092, 9.784, 6.26], [4.151, 10.95, 0.014], [11.548, 5.366, 1.904], [8.896, 0.657, 11.154], [7.044, 0.829, 4.98], [5.729, 9.038, 9.648], [1.367, 2.708, 1.767], [9.981, 2.173, 3.505], [0.272, 5.734, 6.603], [3.92, 7.354, 0.556], [7.76, 7.344, 7.986], [5.755, 2.687, 1.331], [7.5, 9.751, 3.357], [6.092, 0.079, 9.84], [10.946, 11.818, 8.934], [1.601, 8.224, 0.062], [6.224, 4.715, 2.435], [0.527, 9.473, 1.703], [1.26, 9.665, 10.084], [10.403, 10.021, 11.332], [5.045, 9.219, 3.133], [8.492, 7.862, 10.645], [10.176, 7.229, 6.171], [5.926, 0.049, 7.111], [0.625, 4.085, 11.065], [8.258, 2.926, 5.006], [10.211, 2.69, 1.152], [7.407, 10.178, 0.179], [1.216, 8.725, 3.781], [11.865, 0.807, 11.523]]}}, "run_times": ["melt and quenches on learned NEPs in LAMMPS, and an anneal on PET-MAD-S 1.6, 6 runs (103 to 110 atoms): 5,748 to 7,747 s each on 4 vCPUs (AMD EPYC).", "r²SCAN+rVV10 relaxation in VASP, 6 runs (103 to 110 atoms): 467 to 1,154 s each on 16 vCPUs (AMD EPYC, Intel Xeon).", "r²SCAN response to a field in VASP, 2 runs (104 to 110 atoms): 906 to 966 s each on 16 vCPUs (AMD EPYC, Intel Xeon).", "r²SCAN+rVV10 force constants in VASP, 2 runs (104 to 110 atoms): 366 to 758 s each on 16 vCPUs (AMD EPYC).", "r²SCAN+rVV10 elastic constants in VASP, 6 runs (103 to 110 atoms): 1,080 to 2,404 s each on 16 vCPUs (AMD EPYC, Intel Xeon).", "HSE06 levels in VASP, 4 runs (103 to 110 atoms): 116 to 194 s each on 16 vCPUs (AMD EPYC).", "r²SCAN optical spectrum in VASP, 4 runs (103 to 110 atoms): 428 to 757 s each on 16 vCPUs (AMD EPYC).", "r²SCAN response to a field in VASP, with no result, 2 runs: 83 to 176 s each on 16 vCPUs (AMD EPYC)."]}